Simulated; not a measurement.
{"formula": "MgMnF6", "space_group": "R-3", "property": "dielectric response", "method": {"name": "r²SCAN+U (U = 1.7 eV on Mn) finite displacements for the vibrations and the Born charges, by forces and Berry phases, and HSE06 perturbation theory for the electronic permittivity, at 0 K, in its magnetic order", "program": "dft", "known_error": "In our tests of this method on magnetic insulators in which HSE06 gave a value, most of them with a U, the electronic permittivity was typically 5% from the measured one (12 crystals, whose mean errors reached 10%), and the static one typically 7% (15, many measured at room temperature, whose mean errors reached 21%)."}, "notes": ["Perturbation theory here doesn't take r²SCAN with spin, so the electronic permittivity is HSE06's, on the same structure.", "The indices and the reflectance, at normal incidence, hold well below the gap and above the vibrations, and the polarisability is by Clausius and Mossotti's relation. A single permittivity is a mean over directions, and the single index and the reflectance follow from the mean electronic permittivity. The principal indices are listed lowest first, and the birefringence is their spread.", "Tensors have x along a and y in the plane of a and b, and a Born tensor is that of the atom at its site's listed position, with a row for each direction of the field.", "The listed frequencies are harmonic, at Γ and transverse, with each degenerate set given once. Stability away from Γ wasn't calculated.", "The remaining notes are on the crystal's structure and ground state.", "In our tests on five chlorides and bromides, the gap in r²SCAN with a U was up to 1.5 eV too narrow. We have tested no fluoride, whose gap may be several eV too narrow.", "r²SCAN+U can choose the wrong magnetic order, or give one to a crystal that really has none."], "caution": "The crystal's structure or ground state is in some doubt; see the notes after the results.", "structure": {"cell": {"a": 4.965, "c": 13.161}, "sites": [["Mg", "3a", 0, 0, 0], ["Mn", "3b", 0, 0, 0.5], ["F", "18f", 0.0182, 0.3919, 0.2462]], "relaxed_in": "r²SCAN+U (U = 1.7 eV on Mn)", "starting_structure": "a calculated one from the Materials Project"}, "values": {"static_permittivity": 5.25, "electronic_permittivity": 2.38, "ionic_permittivity": 2.87, "refractive_index": 1.54, "principal_refractive_indices": [1.541, 1.541, 1.549], "birefringence": 0.008, "reflectance_below_the_gap": 0.046, "electronic_polarisability_Å3_per_formula_unit": 7.06, "static_permittivity_tensor": [[5.07, 0, 0], [0, 5.07, 0], [0, 0, 5.62]], "electronic_permittivity_tensor": [[2.37, 0, 0], [0, 2.37, 0], [0, 0, 2.4]], "born_charges_e": [{"site": "Mg", "mean": 2.5, "tensor": [[2.42, -0.46, 0], [0.46, 2.42, 0], [0, 0, 2.66]]}, {"site": "Mn", "mean": 3.63, "tensor": [[3.64, 0.15, 0], [-0.15, 3.64, 0], [0, 0, 3.62]]}, {"site": "F", "mean": -1.02, "tensor": [[-1.03, -0.39, 0.5], [-0.49, -0.99, 0.49], [0.52, 0.45, -1.05]]}], "infrared_active_frequencies_cm-1": [214, 233, 288, 297, 405, 410, 612, 618], "permittivity_that_each_adds": [0.15, 0.31, 0.8, 0.32, 0.16, 0.27, 0.58, 0.28], "other_optical_frequencies_cm-1": [127, 192, 311, 324, 529, 649], "highest_polar_longitudinal_frequency_cm-1": 743}, "ground_state": {"method": "r²SCAN+U", "program": "dft", "energy_above_hull_meV_per_atom": 0, "magnetic_order": "ferromagnetic", "kind_of_order_is_decided_in_this_method": false}, "notes_on_the_results": {"notes": ["Of the 2.87 that the ions add to the mean permittivity, 0.80 comes from the vibration at 288 cm⁻¹ (kinetic energy 44% F, 43% Mg and 13% Mn), 0.58 from that at 612 cm⁻¹ (62% F and 38% Mn) and 0.32 from that at 297 cm⁻¹ (74% F, 13% Mn and 13% Mg). The lowest vibration that adds 0.1 or more is at 214 cm⁻¹ (94% F), and adds 0.15. The polar vibrations' mean frequency, weighted by what each adds and taken over inverse squares, is 325 cm⁻¹.", "The lowest optical vibration's kinetic energy is 100% F, and the highest one's 100% F.", "The structure's symmetry forbids piezoelectricity.", "For comparison, the crystal was relaxed again and calculated wholly in PBEsol, with a U of 3.9 eV on Mn. Its volume there is 2.8% larger. Its gap on the k-mesh is then 2.93 eV. That gives a mean electronic permittivity of 2.59 and a static one of 5.62, with the lowest vibration at 110 cm⁻¹. That relaxation, and any run in PBEsol with phonons or Berry phases, count in this record's times, but not in its values.", "The remaining notes are on the crystal's structure and ground state.", "The magnetic order is undecided, since the lowest states are too close to rank with confidence.", "The gap depends on the order: in r²SCAN+U and on the same k-points, another state, with opposed spins and no net moment, has a gap that is 0.13 eV wider."]}, "run_times": {"this_property": ["r²SCAN+U finite-difference Γ-point phonons with their ground state (8 atoms, 100 k-points, spin-polarised): 29 s on 16 vCPUs (AMD EPYC).", "r²SCAN+U single point with Berry-phase polarisation, 9 runs (8 atoms, 5×5×5 k-mesh, spin-polarised): 8 to 22 s each on 4 vCPUs (AMD EPYC), summing to 2.9 min.", "HSE06 single point (8 atoms, 3×3×3 k-mesh, spin-polarised): 8 s on 16 vCPUs (AMD EPYC).", "HSE06 DFPT permittivity and Born charges with their ground state (8 atoms, 3×3×3 k-mesh, further k-points of its own for the field's response, spin-polarised): 47 s on 16 vCPUs (AMD EPYC).", "PBEsol+U single point, 2 runs (8 atoms, spin-polarised): 6 s (100 k-points) and 15 s (432 k-points) on 4 vCPUs (AMD EPYC).", "PBEsol+U relaxation (8 atoms, 100 k-points, spin-polarised, 6 steps): 8 s on 4 vCPUs (AMD EPYC).", "PBEsol+U single point with band energies, 2 runs (8 atoms, 432 k-points, spin-polarised): 10 s (bands at 7 k-points) and 21 s (bands at 91 k-points) on 4 vCPUs (AMD EPYC).", "PBEsol+U DFPT Γ-point phonons, permittivity and Born charges with their ground state (8 atoms, 162 k-points, further k-points of its own for the field's response, spin-polarised): 26 s on 16 vCPUs (AMD EPYC).", "Together these used 45 vCPU-minutes."]}}